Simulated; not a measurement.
{"formula": "Rh2MnGa", "space_group": "P4/mmm", "property": "altermagnetism and spin splitting", "method": {"name": "r²SCAN", "program": "dft", "known_error": "Its classing of a given order agreed with a second analysis for all 137 antiferromagnets in our tests, so it is as sure as the calculated order and structure."}, "notes": ["The remaining notes are on the crystal's structure and ground state.", "r²SCAN can give a metal moments that are too large, or that the real one lacks, and can choose the wrong order."], "caution": "The crystal's structure or ground state is in some doubt; see the notes after the results.", "values": {"is_altermagnet": false, "largest_spin_moment_within_a_sphere_μB": 3.9}, "structure": {"cell": {"a": 4.24, "c": 3.051}, "sites": [["Rh", "2e", 0, 0.5, 0.5], ["Mn", "1a", 0, 0, 0], ["Ga", "1c", 0.5, 0.5, 0]], "relaxed_in": "r²SCAN", "starting_structure": "a calculated one from the Open Quantum Materials Database"}, "ground_state": {"method": "r²SCAN", "program": "dft", "energy_above_hull_meV_per_atom": 24, "magnetic_order": "antiferromagnetic", "kind_of_order_is_decided_in_this_method": false}, "notes_on_the_results": {"notes": ["In the calculated order, spins are parallel out to 3.05 Å, and opposed in 1/4 of the Mn–Mn pairs at 4.24 Å and in 1/4 at 5.22 Å. The real crystal's pattern can be another.", "It isn't an altermagnet, since a translation takes one spin's atoms to the other's, which makes the two spins' bands the same at every k-point. None of the orders that were searched is one.", "The remaining notes are on the crystal's structure and ground state.", "The crystal lies 24 meV per atom above another structure of this formula, one from the Materials Project in space group Fm-3m.", "The magnetic order is undecided, since the lowest states are too close to rank with confidence.", "In its magnetic order, a distortion strains the crystal by up to 0.3% and shifts atoms by up to 0.02 Å, which is averaged out in the structure that is given."]}}